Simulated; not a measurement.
{"formula": "Bi2Ge3O9", "space_group": "P6_3/m", "property": "point defect", "of": {"defect": "F on O's site", "site": ["O", "12i", 0.0787, 0.6507, 0.603]}, "method": {"name": "HSE06 supercell at one k-point, with the atoms held where r²SCAN left them after a search in PBEsol, and corrected for its size", "program": "VASP 6.6.1, with our DFT code for the band gap and the permittivities, and pydefect 0.10.1 for the correction", "known_error": "Twenty donors' levels were 0.13 eV from measured ones on average, but the eight deeper than 0.1 eV were 0.3 off and the worst 1.2."}, "notes": ["In such a compound of Bi, HSE06's gap may be too wide as well as too narrow, and the levels' depths err with it.", "The remaining notes are on the crystal's structure and ground state.", "With spin–orbit coupling a gap in r²SCAN is usually too narrow, so it needn't be nearer the real one than the gap without."], "caution": "Some of these results are doubtful; see the notes after them.", "structure": {"cell": {"a": 7.001, "c": 9.904}, "sites": [["Bi", "4f", "1/3", "2/3", 0.0265], ["Ge", "6h", 0.2915, 0.0745, 0.25], ["O", "6h", 0.0662, 0.7999, 0.25], ["O", "12i", 0.0787, 0.6507, 0.603]], "relaxed_in": "r²SCAN", "starting_structure": "a measured one from the Crystallography Open Database"}, "values": {"host_band_gap_eV": 4.53, "stable_charges": [1, -1], "transition_levels": [{"charges": "+1/-1", "above_valence_band_eV": 3.08, "below_conduction_band_eV": 1.45}]}, "ground_state": {"method": "r²SCAN", "program": "our DFT code", "energy_above_hull_meV_per_atom": 21, "magnetic_order": "none"}, "notes_on_the_results": {"notes": ["Charges from +1 to −1 were calculated, in a supercell of 84 atoms whose images lie 9.9 Å apart. There, at one mean-value k-point, away from Γ, VASP relaxed ten defect structures with PBEsol, and then, with r²SCAN, the best at each charge that the defect held. A relaxation stops, often at its first step in the second functional, once it is predicted to gain under 4 meV more in the first or 8 meV in the second, and that gain is counted. One that runs out of steps may have up to 50 meV left. The size correction (after Kumagai and Oba) uses a static permittivity of 8.5 to 11.9 by axis. Of two sites it is on the one that is lowest at a charge of +1, by 0.89 eV in PBEsol. Its other charges were started only there, and on another site its levels may differ.", "VASP then ran HSE06 on four of the defect's structures and on the perfect cell, with the atoms held. Those are the states that were stable in r²SCAN or might become so, and the hybrid hasn't tested any other charge. The valence-band top is the perfect cell's highest level, moved by r²SCAN's step from its k-point to the true top, and the gap of 4.5 eV is HSE06's by our DFT code. These values leave out spin–orbit coupling, which narrows the ground state's gap by 0.15 eV.", "As the Fermi level rises through the gap, the defect's charge goes from +1 to −1. (+1/−1) lies 3.08 eV above the valence-band top and 1.45 eV below the conduction-band bottom. It takes more than one electron at once (negative U), and there the charge 0 lies 0.81 eV higher.", "Counting from the valence-band top, the study from r²SCAN's energies, in the same gap, has (+1/−1) at 2.94 eV.", "At a charge of +1, it has 1 Ge at 1.79 Å, where O had 1 Ge at 1.73 Å and 1 Bi at 2.15 Å. At a charge of −1, it has 1 Ge at 1.93 Å, where O had 1 Ge at 1.73 Å and 1 Bi at 2.15 Å, and lies 2.3 Å off the site, and one O atom has moved 1.3 Å off its site.", "At a charge of +1 and −1 at least one starting structure didn't settle, or rearranged the whole cell, and is left out.", "At a charge of −1 it has moved so far that it is really an interstitial beside a vacancy. Only the nearest neighbours are listed, so longer bonds may be left out.", "The remaining notes are on the crystal's structure and ground state.", "Without spin–orbit coupling, a wide gap in r²SCAN of an oxide of Bi is typically within about 10% of the measured edge of absorption."]}, "run_times": {"this_property": ["Our DFT code, r²SCAN single point, 2 runs (28 atoms): 14 s (48 k-points) and 19 s (108 k-points) on 4 vCPUs.", "Our DFT code, HSE06 single point (28 atoms, 18 k-points): 51 s on 16 vCPUs (AMD EPYC).", "Our DFT code, r²SCAN single point with band energies (28 atoms, 48 k-points, bands at 4 k-points): 9 s on 4 vCPUs (Intel Xeon 6975P-C).", "Our DFT code, r²SCAN DFPT Γ-point phonons, permittivity and Born charges with their ground state (28 atoms, 48 k-points, 48-point k-mesh for the density and further k-points of its own for the field's response): 2.8 min on 4 vCPUs (AMD EPYC 9R05).", "pydefect, finite-size charge corrections, 14 runs: 2 to 3 s each on 4 vCPUs (AMD EPYC), summing to 36 s.", "Its runs, timed or not, include those on the perfect crystal, and the semilocal search for the defect's structures."]}}